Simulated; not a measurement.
{"formula": "Ba5SnBi2", "space_group": "Pnma", "property": "relaxed structure and formation energy", "method": {"name": "r²SCAN+rVV10", "program": "dft"}, "notes": ["A learned potential took the relaxation's first steps, and DFT finished it. No distortion of lower symmetry was looked for, except any that an order of spins or orbitals brings, so the crystal may be unstable against one.", "The values with spin–orbit coupling rest on a further run, with no atom moved. All the others leave it out.", "The hull is built from a list of measured and predicted phases of these elements, in the same method. Most of those were relaxed by a learned potential and then loosely by DFT, which in a few left the potential's cell as it was.", "Without spin–orbit coupling, which lowers free atoms of Tl, Pb, Bi and Po, the cohesive energy is too high.", "A label such as Ba1 counts that element's sites, in the structure's order.", "The formation energy is relative to bcc Ba, grey Sn and rhombohedral Bi.", "Our list of phases has no other structure of this formula, so none was compared.", "Without spin–orbit coupling, the gap in r²SCAN+rVV10 of a compound of Pb, Bi or Po can be far wider than the real one, as it is in PbTe and Bi₂Te₃.", "With spin–orbit coupling a gap in r²SCAN+rVV10 is usually too narrow, so it needn't be nearer the real one than the gap without."], "caution": "Some of these results are doubtful; see the notes after them.", "structure": {"cell": {"a": 14.362, "b": 10.74, "c": 9.093}, "sites": [["Ba", "4c", 0.0015, 0.25, 0.0479], ["Ba", "4c", 0.2215, 0.25, 0.3196], ["Ba", "4c", 0.2969, 0.25, 0.8409], ["Ba", "8d", 0.0805, 0.0284, 0.6837], ["Sn", "4c", 0.4883, 0.25, 0.0598], ["Bi", "8d", 0.1688, 0.506, 0.0588]], "relaxed_in": "r²SCAN+rVV10", "before_relaxation": {"source": "a guess, made by putting other elements into another crystal's structure, and relaxing or resizing it with learned potentials", "space_group": "Pnma", "cell": {"a": 14.562, "b": 10.793, "c": 9.174}, "sites": [["Ba", "4c", 0, 0.25, 0.0475], ["Ba", "4c", 0.2177, 0.25, 0.3208], ["Ba", "4c", 0.2984, 0.25, 0.8402], ["Ba", "8d", 0.0834, 0.0237, 0.6831], ["Sn", "4c", 0.4916, 0.25, 0.052], ["Bi", "8d", 0.1689, 0.5051, 0.056]]}}, "values": {"formation_energy_eV_per_atom": -1.034, "energy_above_hull_meV_per_atom": 9, "cohesive_energy_eV_per_atom": 3.49, "band_gap_eV": 0.66, "gap_is_direct": false, "least_direct_gap_eV": 0.69, "density_g_per_cm3": 5.79, "volume_Å3_per_atom": 43.83, "magnetic_order": "none", "formation_energy_with_spin_orbit_eV_per_atom": -1.024, "band_gap_with_spin_orbit_eV": 0.44, "least_direct_gap_with_spin_orbit_eV": 0.44, "dimensions_of_bonding": 3, "is_polar": false, "nearest_neighbours_Å": {"Ba–Sn": 3.34, "Ba–Bi": 3.65}, "neighbours": {"Ba1": "1 Sn at 3.57 Å, 4 Bi (2 at 3.65 and 2 at 3.71 Å) and 8 Ba at 4.01 to 4.64 Å", "Ba2": "1 Sn at 3.52 Å, 4 Bi (2 at 3.71 and 2 at 3.75 Å) and 4 Ba (1 at 4.01, 1 at 4.20 and 2 at 4.31 Å)", "Ba3": "1 Sn at 3.39 Å, 4 Bi (2 at 3.70 and 2 at 3.86 Å) and 10 Ba at 4.17 to 4.86 Å", "Ba4": "2 Sn at 3.34 and 3.51 Å, 3 Bi (1 at 3.66, 1 at 3.78 and 1 at 4.29 Å) and 5 Ba at 4.04 to 4.31 Å", "Sn": "7 Ba at 3.34 to 3.57 Å", "Bi": "9 Ba at 3.65 to 4.29 Å"}, "lowest_mixture_of_other_formulas": [{"formula": "Ba5Bi3", "space_group": "P6_3/mcm", "share_of_atoms": 0.667, "formation_energy_eV_per_atom": -1.155, "structure_is_from": "the Materials Project"}, {"formula": "Ba3Sn2", "space_group": "P4_32_12", "share_of_atoms": 0.208, "formation_energy_eV_per_atom": -0.834, "structure_is_from": "the Materials Project"}, {"formula": "Ba2Sn", "space_group": "Pnma", "share_of_atoms": 0.125, "formation_energy_eV_per_atom": -0.788, "structure_is_from": "the Materials Project"}], "energy_above_that_mixture_meV_per_atom": 9}, "notes_on_the_results": {"notes": ["With a gap as narrow as this crystal's, r²SCAN+rVV10 can put the wrong valley lowest, as it does in Ge.", "The relaxed crystal is itself among the listed phases, one built by analogy with a form of Ba₅Bi₂As.", "No moments survive from a start with parallel spins.", "The band gap is indirect, from a point near k = (0, 0.11, 0.15) to Γ. At their nearest, the two edges' k-points lie 0.12 Å⁻¹ apart. The least direct gap lies at a point near k = (0, 0.11, 0.07). Here k is in the reciprocal axes of the conventional cell.", "Spin–orbit coupling changes the gap by at most a third, and on average narrows the direct gaps by under a third of the least one, so the bands are taken not to be inverted by it. Its band edges weren't searched for again with spin–orbit coupling, so its gap with that may be too wide."], "on_the_method": {"known_error": "On compounds with a large volume per atom in our tests, it missed measured formation enthalpies by 0.06 eV per atom and volumes by 1.7% on average. Its competing phases and elements may have used any of our builds. Put on one zero, their energies agreed within 0.13 meV per atom in nine of ten, but about one magnetic run in fifty ended in another state."}}, "run_times": {"relaxation_and_ground_state": ["The learned potential PET-MAD, first guess at the structure, which DFT may not use (32 atoms): 13 s on 4 vCPUs (AMD EPYC).", "r²SCAN+rVV10 single point, 2 runs (32 atoms): 13 s (12 k-points) and 26 s (8 k-points, spin-polarised) on 16 vCPUs (AMD EPYC).", "r²SCAN+rVV10 relaxation, 2 runs (32 atoms): 27 s (36 k-points, 2 steps) and 42 s (18 k-points, 6 steps) on 16 vCPUs (AMD EPYC).", "r²SCAN+rVV10 single point with band energies, 4 runs (32 atoms, 24 k-points): from 23 s (bands at 5 k-points) to 58 s (bands at 55 k-points) on 16 vCPUs (AMD EPYC), summing to 2.5 min.", "r²SCAN+rVV10+SOC single point with band energies (32 atoms, 12 k-points, bands at 12 k-points): 64 s on 16 vCPUs (AMD EPYC).", "Together these used 86 vCPU-minutes."]}}